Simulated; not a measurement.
{"series": "Core levels after a step on several surfaces: first AlEt₃ monomer binds at X–H and loses Et as C₂H₆; and in this step O₃ enters a C–H bond of the grafted group's Et", "what_changes": "the surface", "about": "These values are gathered from the members' own records, and the series may have further members that aren't given here. A pair of members is compared in the methods that have both. The methods disagree on it if two put it in opposite orders, each by more than any stated margin, and it's otherwise too close to tell if one is within that margin. Signs are counted likewise. A percentage is null where the mean size is within the margin. Agreement between methods doesn't show that they're right.", "quantities": [{"quantity": "Al 2p3/2 binding energy from the clean face's vacuum level, in eV", "methods_and_checks": ["Plane-wave PAW DFT in VASP 6.6.1, as the difference of total energies with and without a core hole, corrected on a surface for the hole's periodic images. Each functional takes the same structure, which r²SCAN+rVV10 in our DFT code relaxed, mostly from a learned potential's proposal. Each element's binding energies are tied to one measured line, so the functionals' agreement on their size shows little, and it's their changes between members that test them. The runs have a frozen core, and on our test molecules r²SCAN's 2p shifts of Al, Si, P and S were on average 6 to 7% larger than all-electron PySCF's, by up to 0.6 eV, and some metals' were off by as large a share or more. A small shift whose initial- and final-state parts nearly cancel can be off by a larger one. A member with unlike atoms of an element gives the sort that its note names. Unless the quantity names an element, that atom can be of another element from one member to the next, as the one that binds comes first. Outside metals each face has its own zero, its vacuum level, so a change of binding energy between faces includes that of their potentials, and spectra wouldn't show it as it stands. Members can differ in their site and coverage, and their own records have the known errors."], "members": [{"member": "hydroxylated α-Al₂O₃(0001), with 15.3 bridging OH per nm²", "note": "2p3/2 of Al in C4H10AlO3, bonded to 2 C and O, and to 2 O of the surface; its sort is unchecked against measurements", "r²SCAN": 77.21, "HSE06": 77.16, "PBEsol": 77.06}, {"member": "α-cristobalite SiO₂(101) with 4.9 single silanols per nm²", "note": "2p3/2 of Al in C4H10AlO3, bonded to 2 C, and to 2 O of the surface; its sort is unchecked against measurements", "r²SCAN": 79.05, "HSE06": 79.01, "PBEsol": 78.93}], "agreement": {"margin": 0.1, "all methods": {"on_each_member's_sign": {"agree": 2, "disagree": 0}, "on_each_pair's_order": {"agree": 1, "disagree": 0}}, "HSE06 against r²SCAN": {"on_each_member's_sign": {"agree": 2, "disagree": 0}, "on_each_pair's_order": {"agree": 1, "disagree": 0}, "mean_difference": -0.045, "mean_absolute_difference_as_percent_of_the_mean_size": 0.1, "mean_absolute_difference_in_changes_between_members_as_percent_of_their_mean_size": 0.5}, "PBEsol against r²SCAN": {"on_each_member's_sign": {"agree": 2, "disagree": 0}, "on_each_pair's_order": {"agree": 1, "disagree": 0}, "mean_difference": -0.135, "mean_absolute_difference_as_percent_of_the_mean_size": 0.2, "mean_absolute_difference_in_changes_between_members_as_percent_of_their_mean_size": 1.6}}}, {"quantity": "O 1s binding energy from the clean face's vacuum level, in eV", "methods_and_checks": ["Plane-wave PAW DFT in VASP 6.6.1, as the difference of total energies with and without a core hole, corrected on a surface for the hole's periodic images. Each functional takes the same structure, which r²SCAN+rVV10 in our DFT code relaxed, mostly from a learned potential's proposal. Each element's binding energies are tied to one measured line, so the functionals' agreement on their size shows little, and it's their changes between members that test them. The runs have a frozen core, and on our test molecules r²SCAN's 2p shifts of Al, Si, P and S were on average 6 to 7% larger than all-electron PySCF's, by up to 0.6 eV, and some metals' were off by as large a share or more. A small shift whose initial- and final-state parts nearly cancel can be off by a larger one. A member with unlike atoms of an element gives the sort that its note names. Unless the quantity names an element, that atom can be of another element from one member to the next, as the one that binds comes first. Outside metals each face has its own zero, its vacuum level, so a change of binding energy between faces includes that of their potentials, and spectra wouldn't show it as it stands. Members can differ in their site and coverage, and their own records have the known errors."], "members": [{"member": "hydroxylated α-Al₂O₃(0001), with 15.3 bridging OH per nm²", "note": "1s of O in C4H10AlO3, bonded to H, O and Al; its own record has a doubt; its sort is unchecked against measurements. Its energy was slow to settle, probably as electrons drifted into a level that the hole pulls down, so every functional's value may include some or all of that transfer.", "r²SCAN": 537.72, "HSE06": 537.88, "PBEsol": 537.65}, {"member": "α-cristobalite SiO₂(101) with 4.9 single silanols per nm²", "note": "1s of O in C4H10AlO3, bonded to H and O; its own record has a doubt; its sort is unchecked against measurements. Its energy was slow to settle, probably as electrons drifted into a level that the hole pulls down, so every functional's value may include some or all of that transfer.", "HSE06": 539.1, "PBEsol": 538.87}]}, {"quantity": "C 1s binding energy from the clean face's vacuum level, in eV", "methods_and_checks": ["Plane-wave PAW DFT in VASP 6.6.1, as the difference of total energies with and without a core hole, corrected on a surface for the hole's periodic images. Each functional takes the same structure, which r²SCAN+rVV10 in our DFT code relaxed, mostly from a learned potential's proposal. Each element's binding energies are tied to one measured line, so the functionals' agreement on their size shows little, and it's their changes between members that test them. The runs have a frozen core, and on our test molecules r²SCAN's 2p shifts of Al, Si, P and S were on average 6 to 7% larger than all-electron PySCF's, by up to 0.6 eV, and some metals' were off by as large a share or more. A small shift whose initial- and final-state parts nearly cancel can be off by a larger one. A member with unlike atoms of an element gives the sort that its note names. Unless the quantity names an element, that atom can be of another element from one member to the next, as the one that binds comes first. Outside metals each face has its own zero, its vacuum level, so a change of binding energy between faces includes that of their potentials, and spectra wouldn't show it as it stands. Members can differ in their site and coverage, and their own records have the known errors."], "members": [{"member": "hydroxylated α-Al₂O₃(0001), with 15.3 bridging OH per nm²", "note": "1s of C in C4H10AlO3, bonded to 2 H, C and Al; its sort is unchecked against measurements", "r²SCAN": 287.33, "HSE06": 287.37, "PBEsol": 287.48}, {"member": "α-cristobalite SiO₂(101) with 4.9 single silanols per nm²", "note": "1s of C in C4H10AlO3, bonded to 2 H, O and C; its sort is unchecked against measurements", "r²SCAN": 291.58, "HSE06": 291.67, "PBEsol": 291.53}], "agreement": {"margin": 0.1, "all methods": {"on_each_member's_sign": {"agree": 2, "disagree": 0}, "on_each_pair's_order": {"agree": 1, "disagree": 0}}, "HSE06 against r²SCAN": {"on_each_member's_sign": {"agree": 2, "disagree": 0}, "on_each_pair's_order": {"agree": 1, "disagree": 0}, "mean_difference": 0.065, "mean_absolute_difference_as_percent_of_the_mean_size": 0.0, "mean_absolute_difference_in_changes_between_members_as_percent_of_their_mean_size": 1.2}, "PBEsol against r²SCAN": {"on_each_member's_sign": {"agree": 2, "disagree": 0}, "on_each_pair's_order": {"agree": 1, "disagree": 0}, "mean_difference": 0.05, "mean_absolute_difference_as_percent_of_the_mean_size": 0.0, "mean_absolute_difference_in_changes_between_members_as_percent_of_their_mean_size": 4.7}}}, {"quantity": "shift from the substrate's own line, of a surface atom that the species has changed, in eV", "methods_and_checks": ["Plane-wave PAW DFT in VASP 6.6.1, as the difference of total energies with and without a core hole, corrected on a surface for the hole's periodic images. Each functional takes the same structure, which r²SCAN+rVV10 in our DFT code relaxed, mostly from a learned potential's proposal. Each element's binding energies are tied to one measured line, so the functionals' agreement on their size shows little, and it's their changes between members that test them. The runs have a frozen core, and on our test molecules r²SCAN's 2p shifts of Al, Si, P and S were on average 6 to 7% larger than all-electron PySCF's, by up to 0.6 eV, and some metals' were off by as large a share or more. A small shift whose initial- and final-state parts nearly cancel can be off by a larger one. A member with unlike atoms of an element gives the sort that its note names. Unless the quantity names an element, that atom can be of another element from one member to the next, as the one that binds comes first. Outside metals each face has its own zero, its vacuum level, so a change of binding energy between faces includes that of their potentials, and spectra wouldn't show it as it stands. Members can differ in their site and coverage, and their own records have the known errors."], "members": [{"member": "hydroxylated α-Al₂O₃(0001), with 15.3 bridging OH per nm²", "note": "1s of surface O bonded to 2 Al, and to Al of the species; its sort is unchecked against measurements", "r²SCAN": -0.44, "HSE06": -0.42, "PBEsol": -0.42}, {"member": "α-cristobalite SiO₂(101) with 4.9 single silanols per nm²", "note": "1s of surface O bonded to Si, and to Al of the species; its sort is unchecked against measurements", "r²SCAN": -1.24, "HSE06": -1.28, "PBEsol": -1.21}], "agreement": {"margin": 0.1, "all methods": {"on_each_member's_sign": {"agree": 2, "disagree": 0}, "on_each_pair's_order": {"agree": 1, "disagree": 0}}, "HSE06 against r²SCAN": {"on_each_member's_sign": {"agree": 2, "disagree": 0}, "on_each_pair's_order": {"agree": 1, "disagree": 0}, "mean_difference": -0.01, "mean_absolute_difference_as_percent_of_the_mean_size": 3.6, "mean_absolute_difference_in_changes_between_members_as_percent_of_their_mean_size": 7.5}, "PBEsol against r²SCAN": {"on_each_member's_sign": {"agree": 2, "disagree": 0}, "on_each_pair's_order": {"agree": 1, "disagree": 0}, "mean_difference": 0.025, "mean_absolute_difference_as_percent_of_the_mean_size": 3.0, "mean_absolute_difference_in_changes_between_members_as_percent_of_their_mean_size": 1.3}}}]}